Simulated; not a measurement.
{"formula": "Zn2OSe", "space_group": "I-42d", "property": "band gap under pressure", "method": {"name": "r²SCAN, from cells of slightly less and more volume with the shape and atoms relaxed, at 0 K", "program": "dft", "known_error": "In our tests of r²SCAN on nine mostly stiff crystals without moments, the gap's dE/d ln V was on average 1.0 eV from the measured one and its dE/dP 7 meV per GPa, though a soft crystal's error per GPa can be many times that."}, "notes": ["The remaining notes are on the crystal's structure and ground state.", "The gap of an oxide of Zn, Cd, In or tetravalent Sn in r²SCAN is often half the real one."], "structure": {"cell": {"a": 5.092, "c": 10.129}, "sites": [["Zn", "8d", 0.176, 0.25, 0.125], ["O", "4a", 0, 0, 0], ["Se", "4b", 0, 0, 0.5]], "relaxed_in": "r²SCAN", "starting_structure": "a calculated one from the Alexandria database"}, "values": {"gap_slope_with_pressure_meV_per_GPa": 36.8, "gap_slope_with_log_volume_eV": -3.61, "least_direct_gap_slope_with_log_volume_eV": -3.63, "hydrostatic_bulk_modulus_GPa": 98.2}, "ground_state": {"method": "r²SCAN", "program": "dft", "energy_above_hull_meV_per_atom": 102, "band_gap_eV": 1.15, "magnetic_order": "none"}, "notes_on_the_results": {"notes": ["With 2% less and more volume (steps of 0.02 in ln V), and the shape and atoms relaxed, the pressure changes by +2.05 and −1.88 GPa, which is a bulk modulus of 98.2 GPa. Each 1% of volume changes a by 0.37% and c by 0.26%.", "The r²SCAN gap changes by +73 meV when squeezed and by −72 meV when stretched, so dE/d ln V is −3.61 eV and dE/dP is 36.8 meV per GPa.", "The gap stays direct, so the least direct gap has nearly the same slope."]}, "run_times": {"this_property": ["r²SCAN relaxation in a fixed cell, 5 runs (8 atoms, 288 k-points): from 15 s (1 step) to 33 s (3 steps) on 4 vCPUs (AMD EPYC), summing to 2.0 min.", "r²SCAN single point with band energies, 3 runs (8 atoms, 75 k-points): from 9 s (bands at 22 k-points) to 10 s (bands at 21 k-points) on 4 vCPUs (AMD EPYC), summing to 29 s.", "Together these used 9.8 vCPU-minutes."]}}